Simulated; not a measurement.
{"formula": "Pd7Se4", "space_group": "P2_12_12", "property": "Raman spectrum", "method": {"name": "harmonic modes at Γ, from force constants by perturbation theory in r²SCAN", "program": "The DFT code, with our own scripts for the modes and their symmetries", "known_error": "In our tests on 8 metals, half of 23 measured Raman lines were met within 2.1%, but three were 13 to 15% off."}, "notes": ["Only a few kinds of bond are examined in naming a mode's motion, so it may also stretch others.", "The lines' areas aren't calculated.", "The k-points can move a metal's low modes far: in our tests a denser mesh raised one by half in one metal, and made a large imaginary one real in another."], "caution": "Some of these results are doubtful; see the notes after them.", "values": {"lines_allowed_by_symmetry": 63, "strongest_line_cm-1": null, "strongest_line_percent_of_area": null, "strongest_line_efficiency_1e-9_per_cm_per_sr": null, "total_efficiency_1e-9_per_cm_per_sr": null, "lines": [{"frequency_cm-1": 49, "symmetry": "B2", "kinetic_energy_and_motion": "Pd 69%, Se 31%"}, {"frequency_cm-1": 52, "symmetry": "A", "kinetic_energy_and_motion": "Pd 69%, Se 31%"}, {"frequency_cm-1": 57, "symmetry": "B3", "kinetic_energy_and_motion": "Pd 86%"}, {"frequency_cm-1": 66, "symmetry": "A", "kinetic_energy_and_motion": "Pd 75%, Se 25%"}, {"frequency_cm-1": 67, "symmetry": "B1", "kinetic_energy_and_motion": "Pd 88%"}, {"frequency_cm-1": 71, "symmetry": "B2", "kinetic_energy_and_motion": "Pd 69%, Se 31%"}, {"frequency_cm-1": 74, "symmetry": "B3", "kinetic_energy_and_motion": "Pd 52%, Se 48%"}, {"frequency_cm-1": 79, "symmetry": "A", "kinetic_energy_and_motion": "Pd 91%"}, {"frequency_cm-1": 79, "symmetry": "B3", "kinetic_energy_and_motion": "Pd 58%, Se 42%"}, {"frequency_cm-1": 80, "symmetry": "B2", "kinetic_energy_and_motion": "Pd 72%, Se 28%"}, {"frequency_cm-1": 87, "symmetry": "A", "kinetic_energy_and_motion": "Pd 80%, Se 20%"}, {"frequency_cm-1": 87, "symmetry": "B2", "kinetic_energy_and_motion": "Pd 81%, Se 19%"}, {"frequency_cm-1": 90, "symmetry": "B3", "kinetic_energy_and_motion": "Pd 72%, Se 28%"}, {"frequency_cm-1": 90, "symmetry": "B1", "kinetic_energy_and_motion": "Pd 95%"}, {"frequency_cm-1": 94, "symmetry": "A", "kinetic_energy_and_motion": "Pd 78%, Se 22%"}, {"frequency_cm-1": 97, "symmetry": "B1", "kinetic_energy_and_motion": "Pd 83%, Se 17%"}, {"frequency_cm-1": 100, "symmetry": "B2", "kinetic_energy_and_motion": "Pd 89%"}, {"frequency_cm-1": 100, "symmetry": "A", "kinetic_energy_and_motion": "Pd 80%, Se 20%"}, {"frequency_cm-1": 100, "symmetry": "B3", "kinetic_energy_and_motion": "Pd 88%"}, {"frequency_cm-1": 104, "symmetry": "B3", "kinetic_energy_and_motion": "Pd 82%, Se 18%"}, {"frequency_cm-1": 105, "symmetry": "B1", "kinetic_energy_and_motion": "Pd 96%"}, {"frequency_cm-1": 109, "symmetry": "B3", "kinetic_energy_and_motion": "Pd 78%, Se 22%"}, {"frequency_cm-1": 113, "symmetry": "B2", "kinetic_energy_and_motion": "Pd 85%"}, {"frequency_cm-1": 121, "symmetry": "B1", "kinetic_energy_and_motion": "Pd 67%, Se 33%"}, {"frequency_cm-1": 122, "symmetry": "B2", "kinetic_energy_and_motion": "Pd 71%, Se 29%"}, {"frequency_cm-1": 122, "symmetry": "B3", "kinetic_energy_and_motion": "Pd 90%"}, {"frequency_cm-1": 126, "symmetry": "B2", "kinetic_energy_and_motion": "Pd 81%, Se 19%"}, {"frequency_cm-1": 129, "symmetry": "B3", "kinetic_energy_and_motion": "Pd 63%, Se 37%"}, {"frequency_cm-1": 130, "symmetry": "A", "kinetic_energy_and_motion": "Pd 94%"}, {"frequency_cm-1": 136, "symmetry": "A", "kinetic_energy_and_motion": "Pd 85%, Se 15%"}, {"frequency_cm-1": 142, "symmetry": "B1", "kinetic_energy_and_motion": "Pd 88%"}, {"frequency_cm-1": 143, "symmetry": "B2", "kinetic_energy_and_motion": "Pd 72%, Se 28%"}, {"frequency_cm-1": 143, "symmetry": "B1", "kinetic_energy_and_motion": "Pd 66%, Se 34%"}, {"frequency_cm-1": 148, "symmetry": "B1", "kinetic_energy_and_motion": "Pd 90%"}, {"frequency_cm-1": 150, "symmetry": "B3", "kinetic_energy_and_motion": "Pd 86%"}, {"frequency_cm-1": 153, "symmetry": "B2", "kinetic_energy_and_motion": "Pd 67%, Se 33%; stretches Pd–Se"}, {"frequency_cm-1": 155, "symmetry": "A", "kinetic_energy_and_motion": "Pd 64%, Se 36%; stretches Pd–Se"}, {"frequency_cm-1": 156, "symmetry": "B3", "kinetic_energy_and_motion": "Pd 68%, Se 32%; stretches Pd–Se"}, {"frequency_cm-1": 165, "symmetry": "B1", "kinetic_energy_and_motion": "Pd 59%, Se 41%; stretches Pd–Se"}, {"frequency_cm-1": 165, "symmetry": "A", "kinetic_energy_and_motion": "Pd 83%, Se 17%"}, {"frequency_cm-1": 167, "symmetry": "B2", "kinetic_energy_and_motion": "Pd 88%"}, {"frequency_cm-1": 167, "symmetry": "B1", "kinetic_energy_and_motion": "Pd 98%"}, {"frequency_cm-1": 168, "symmetry": "A", "kinetic_energy_and_motion": "Pd 82%, Se 18%"}, {"frequency_cm-1": 176, "symmetry": "B3", "kinetic_energy_and_motion": "Se 63%, Pd 37%; stretches Pd–Se"}, {"frequency_cm-1": 181, "symmetry": "B2", "kinetic_energy_and_motion": "Se 63%, Pd 37%; stretches Pd–Se"}, {"frequency_cm-1": 185, "symmetry": "B2", "kinetic_energy_and_motion": "Se 83%, Pd 17%; stretches Pd–Se"}, {"frequency_cm-1": 185, "symmetry": "B1", "kinetic_energy_and_motion": "Se 96%; stretches Pd–Se"}, {"frequency_cm-1": 193, "symmetry": "A", "kinetic_energy_and_motion": "Se 88%; stretches Pd–Se"}, {"frequency_cm-1": 194, "symmetry": "B3", "kinetic_energy_and_motion": "Se 89%; stretches Pd–Se"}, {"frequency_cm-1": 200, "symmetry": "B3", "kinetic_energy_and_motion": "Se 81%, Pd 19%; stretches Pd–Se"}, {"frequency_cm-1": 201, "symmetry": "B2", "kinetic_energy_and_motion": "Se 62%, Pd 38%; stretches Pd–Se"}, {"frequency_cm-1": 204, "symmetry": "B2", "kinetic_energy_and_motion": "Se 96%"}, {"frequency_cm-1": 210, "symmetry": "B3", "kinetic_energy_and_motion": "Pd 56%, Se 44%; stretches Pd–Se"}, {"frequency_cm-1": 217, "symmetry": "A", "kinetic_energy_and_motion": "Se 50%, Pd 50%; stretches Pd–Se"}, {"frequency_cm-1": 218, "symmetry": "B1", "kinetic_energy_and_motion": "Se 61%, Pd 39%; stretches Pd–Se"}, {"frequency_cm-1": 225, "symmetry": "B2", "kinetic_energy_and_motion": "Pd 53%, Se 47%; stretches Pd–Se"}, {"frequency_cm-1": 226, "symmetry": "B3", "kinetic_energy_and_motion": "Pd 52%, Se 48%; stretches Pd–Se"}, {"frequency_cm-1": 236, "symmetry": "A", "kinetic_energy_and_motion": "Se 77%, Pd 23%; stretches Pd–Se"}, {"frequency_cm-1": 237, "symmetry": "B1", "kinetic_energy_and_motion": "Se 83%, Pd 17%; stretches Pd–Se"}, {"frequency_cm-1": 241, "symmetry": "B3", "kinetic_energy_and_motion": "Se 66%, Pd 34%; stretches Pd–Se"}, {"frequency_cm-1": 250, "symmetry": "B2", "kinetic_energy_and_motion": "Se 62%, Pd 38%; stretches Pd–Se"}, {"frequency_cm-1": 255, "symmetry": "B1", "kinetic_energy_and_motion": "Se 60%, Pd 40%; stretches Pd–Se"}, {"frequency_cm-1": 258, "symmetry": "A", "kinetic_energy_and_motion": "Se 65%, Pd 35%; stretches Pd–Se"}], "optical_modes_by_where_symmetry_allows_them": {"Raman": "15A", "Raman and infrared": "14B1 + 17B2 + 17B3"}}, "structure": {"cell": {"a": 7.038, "b": 10.36, "c": 5.3}, "sites": [["Pd", "2a", 0, 0, 0.177], ["Pd", "4c", 0.0865, 0.2263, 0.4935], ["Pd", "4c", 0.1259, 0.6328, 0.8378], ["Pd", "4c", 0.1888, 0.4172, 0.1482], ["Se", "2a", 0, 0, 0.6717], ["Se", "2b", 0, 0.5, 0.4999], ["Se", "4c", 0.1746, 0.7803, 0.1843]], "relaxed_in": "r²SCAN", "starting_structure": "a calculated one from the Materials Project"}, "ground_state": {"method": "r²SCAN", "program": "dft", "energy_above_hull_meV_per_atom": 0, "magnetic_order": "none"}, "notes_on_the_results": {"notes": ["In r²SCAN the crystal has no gap, so any laser would be in resonance.", "A separate calculation of its harmonic spectrum, by frozen waves, found no imaginary mode at its own wavevectors."]}, "run_times": {"this_property": ["r²SCAN DFPT Γ-point phonons with their ground state (22 atoms, 240 k-points): 3.8 h on 16 vCPUs (AMD EPYC)."]}}